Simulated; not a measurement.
{"formula": "Zn2V2O7", "space_group": "C2/m", "property": "phonon spectrum", "method": {"name": "harmonic phonons by finite displacements in r²SCAN", "program": "Our DFT code for the forces and phonopy 4.13 for the interpolation, with our own scripts for the force constants and sums", "known_error": "In our tests of r²SCAN, 11 of 136 crystals with a measured structure had an imaginary mode, and in 7 crystals whose lowest mode was at 20i to 73i cm⁻¹, VASP's lay within 9 cm⁻¹ of it."}, "notes": ["The force constants are from frozen waves at 9 distinct wavevectors, on a superlattice that is at least 10 Å across.", "The LO–TO splitting is from Born charges and ε∞ found by perturbation theory in our DFT code with r²SCAN.", "The optical frequencies at Γ are without the shift of the longitudinal modes.", "The zone's boundary is listed only where a wave doubles the cell.", "The dispersion's lines are in the reciprocal axes of the conventional cell, and run from Γ up to the wave that doubles the primitive cell. A point with * is interpolated, which is least sure for the lowest branches, and can make a real mode imaginary. At ζ = 0 the longitudinal modes have their shift for that direction.", "A negative frequency is an imaginary one.", "Wavevectors q are in the reciprocal axes of the conventional cell. After ≡ comes the shortest equivalent one.", "The remaining notes are on the crystal's structure and ground state.", "In our tests on thirteen oxides of pentavalent V, the gap in r²SCAN was from 13% narrower than the measured one to 30% wider, and more often wider."], "caution": "Some of these results are doubtful; see the notes after them.", "values": {"has_imaginary_modes": true, "most_imaginary_frequency_cm-1": -75, "most_imaginary_at": "q = (0, 0, 1/2)", "highest_frequency_cm-1": 1009, "optical_frequencies_at_gamma_cm-1": [40, 42, 63, 98, 115, 151, 163, 179, 184, 255, 261, 287, 291, 296, 319, 330, 341, 345, 383, 391, 404, 485, 488, 627, 780, 793, 799, 880, 893, 923], "highest_longitudinal_frequency_at_gamma_cm-1": 1009, "frequencies_at_zone_boundary_cm-1": {"q = (0, 0, 1/2)": [-75, 73, 77, 85, 98, 102, 139, 173, 182, 191, 194, 198, 210, 225, 227, 272, 279, 330, 331, 367, 373, 387, 393, 417, 462, 492, 702, 703, 825, 854, 861, 936, 956], "q = (1/2, 1/2, 0)": [-60, -27, 54, 69, 76, 124, 127, 128, 164, 173, 189, 202, 249, 253, 268, 300, 314, 317, 330, 336, 366, 384, 405, 430, 451, 480, 727, 767, 790, 848, 891, 905, 987], "q = (1/2, 1/2, 1/2)": [-53, 22, 26, 89, 104, 112, 137, 139, 159, 173, 194, 221, 250, 256, 261, 289, 315, 327, 335, 338, 346, 374, 424, 437, 444, 467, 680, 778, 809, 856, 866, 926, 961], "q = (1, 0, 1/2) ≡ (0, 1, 1/2)": [-45, 32, 73, 92, 95, 119, 123, 125, 145, 160, 171, 221, 249, 261, 273, 295, 313, 329, 340, 356, 358, 362, 406, 406, 418, 494, 718, 728, 811, 813, 904, 924, 931], "q = (1, 0, 0) ≡ (0, 1, 0)": [-18, 37, 92, 118, 118, 128, 149, 154, 165, 187, 187, 198, 202, 232, 269, 283, 289, 316, 333, 335, 370, 387, 394, 397, 454, 499, 663, 783, 799, 811, 884, 934, 954]}, "dispersion_cm-1": {"(ζ, 0, 0)": {"ζ = 0": [0, 0, 0, 40, 51, 63, 115, 151, 163, 168, 179, 192, 255, 261, 291, 296, 297, 330, 341, 345, 347, 383, 404, 416, 485, 488, 767, 793, 799, 807, 880, 893, 996], "ζ = 1/2*": [-46, -30, 55, 80, 98, 103, 124, 135, 138, 172, 175, 192, 264, 265, 272, 275, 318, 327, 331, 347, 378, 379, 397, 426, 464, 477, 743, 780, 793, 812, 886, 920, 988], "ζ = 1": [-18, 37, 92, 118, 118, 128, 149, 154, 165, 187, 187, 198, 202, 232, 269, 283, 289, 316, 333, 335, 370, 387, 394, 397, 454, 499, 663, 783, 799, 811, 884, 934, 954]}, "(0, ζ, 0)": {"ζ = 0": [0, 0, 0, 42, 63, 70, 98, 115, 151, 163, 184, 191, 255, 261, 287, 291, 314, 319, 330, 341, 348, 383, 391, 404, 488, 491, 627, 780, 793, 880, 893, 923, 950], "ζ = 1/2*": [-57, 45, 64, 90, 93, 110, 130, 139, 160, 166, 187, 203, 231, 245, 285, 288, 293, 312, 333, 353, 356, 369, 382, 412, 474, 494, 644, 773, 802, 851, 887, 929, 954], "ζ = 1": [-18, 37, 92, 118, 118, 128, 149, 154, 165, 187, 187, 198, 202, 232, 269, 283, 289, 316, 333, 335, 370, 387, 394, 397, 454, 499, 663, 783, 799, 811, 884, 934, 954]}, "(0, 0, ζ)": {"ζ = 0": [0, 0, 0, 40, 47, 63, 115, 134, 151, 163, 179, 217, 255, 261, 291, 296, 299, 330, 330, 341, 345, 383, 393, 404, 485, 488, 627, 793, 799, 880, 893, 922, 942], "ζ = 1/4": [-56, 52, 56, 70, 87, 109, 113, 128, 164, 186, 187, 211, 225, 235, 278, 282, 290, 323, 340, 341, 377, 378, 392, 409, 476, 489, 649, 765, 809, 870, 875, 931, 949], "ζ = 1/2": [-75, 73, 77, 85, 98, 102, 139, 173, 182, 191, 194, 198, 210, 225, 227, 272, 279, 330, 331, 367, 373, 387, 393, 417, 462, 492, 702, 703, 825, 854, 861, 936, 956]}}, "density_of_states": {"bin_width_cm-1": 100, "percent_of_modes": [11, 20, 16, 19, 11, 0, 2, 5, 8, 6, 0], "percent_imaginary": 3.0}, "mean_frequency_cm-1": null, "zero_point_energy_meV_per_atom": null, "vibrational_entropy_J_per_K_mol_atoms": null, "isochoric_heat_capacity_J_per_K_mol_atoms": null}, "structure": {"cell": {"a": 6.576, "b": 8.436, "c": 4.98, "beta": 105.38}, "sites": [["Zn", "4g", 0, 0.3145, 0], ["V", "4i", 0.2353, 0, 0.4005], ["O", "2c", 0, 0, 0.5], ["O", "4i", 0.4223, 0, 0.7234], ["O", "8j", 0.2224, 0.1672, 0.2091]], "relaxed_in": "r²SCAN", "starting_structure": "a calculated one from the Materials Project"}, "ground_state": {"method": "r²SCAN", "program": "our DFT code", "energy_above_hull_meV_per_atom": 23, "magnetic_order": "none"}, "notes_on_the_results": {"notes": ["There are imaginary modes at 7 of the 9 wavevectors that were calculated. The lowest calculated mode is 75i cm⁻¹ at q = (0, 0, 1/2). It has 59% of its kinetic energy on Zn and 39% on O. So the crystal would distort at 0 K, unless zero-point motion prevents it. Heat can make such a structure stable, which harmonic phonons can't show.", "The sums over the modes don't count as values, since they need every mode to be real. With every imaginary mode, which is 3.0% of all, taken as a real one of the same size, the sums over the zone give a mean frequency of 368 cm⁻¹, a zero-point energy of 68.4 meV per atom, and at 298 K an entropy of 22.7 and a heat capacity of 18.8 J/(K·mol of atoms). The lowest gap in the spectrum runs from 499 to 627 cm⁻¹.", "The remaining notes are on the crystal's structure and ground state.", "The crystal lies 23 meV per atom above another structure of this formula, one from the Materials Project in space group C2/c."]}, "run_times": {"this_property": ["Our DFT code, r²SCAN single point, 23 runs (11 atoms, 192 k-points): 16 to 28 s each on 4 vCPUs (AMD EPYC), summing to 9.9 min.", "Our DFT code, r²SCAN single point, 104 runs: from 12 s (22 atoms, 96 k-points) to 65 s (44 atoms, 48 k-points) on 16 vCPUs, summing to 45 min.", "Our DFT code, r²SCAN DFPT permittivity and Born charges with their ground state (11 atoms, 128 k-points, further k-points of its own for the field's response): 44 s on 4 vCPUs (Intel Xeon Platinum 8259CL).", "phonopy, phonon spectrum and thermal properties from given force constants (11 atoms): 5 s on 4 vCPUs (AMD EPYC).", "phonopy, phonon density of states from given force constants (11 atoms): 3 s on 4 vCPUs (AMD EPYC).", "phonopy, phonon dispersion from given force constants (11 atoms): 3 s on 4 vCPUs (AMD EPYC).", "Together these used 13 vCPU-hours."]}}